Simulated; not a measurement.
{"material": "amorphous SiO₂/largely crystalline HfO₂ with an oxide layer of 75% Ba and 25% Sc", "family": "dipole layers between amorphous silica and largely crystalline hafnia", "design": {"dopant": "Ba", "codopant": "Sc", "share": 25}, "added_cations_1e14_per_cm2": {"Ba": 5.44, "Sc": 1.81}, "method": "Learned potentials made this structure. NEP89 quenched the two films, and PET-MAD relaxed them, and then, with every mass set to 25 u, melted the middle of the stack at 5000 K, held it at 3200 K for 4.5 ps, cooled it to 1400 K in 9 ps and then to 100 K, and relaxed it. r²SCAN at 500 eV (PAW, Γ point, dipole correction) then relaxed it for up to 12 steps, towards 0.12 eV/Å. Atoms tagged 0 stayed where the potentials put them, and those tagged 2 moved as one body. The undoped stacks' and crystalline oxides' values were calculated beforehand in the DFT code, with the same PAW files. A threshold shift is the vacuum step of a blank, which is the same stack with a layer of HfO₂, less this stack's.", "check_against_measurements": "This method missed its check: for six elements, differences between mean shifts were 0.32 V off, where 0.25 was allowed and predicting no change gives 0.44. That supports a large change's direction, and not its size. The other quantities are unchecked. No measured shift was compared for Ba. Measured with Sc alone, in other stacks: −0.05 V for a whole film of its oxide, with fixed charge taken out (Adachi et al., ECS Transactions 11(4), 157, 2007).", "limits": "There is no silicon channel, gate metal or fixed charge, and the layer was put at the interface by hand. The potentials have no explicit long-range electrostatics. PET-MAD's energies favour large dipoles more than r²SCAN's do, so it probably exaggerates differences between layers. The slab's free faces can set its gap. The melt's height is fixed by an assumed volume for each oxide, which the added thickness mostly repeats.", "note": "This is one small glass. Its step scatters from glass to glass by 0.6 to 1.2 V, depending on the layer, so only the mean of many is a prediction. A state's shares are as the DFT code divides it among the atoms, and another division would give other shares.", "zero_of_the_shifts": "The blank only adds HfO₂ to HfO₂, which should shift nothing, yet its vacuum step lies 0.26 ± 0.05 V from that of the stack with no layer, for an unknown cause. So the zero of these shifts is unsure by about that much, and those from the blank were mostly more negative than the measured ones.", "threshold_shift_of_all_cells_V": {"mean": -1.13, "standard_error": 0.088, "cells": 126, "mean_from_the_stack_with_no_layer": -0.873}, "r2SCAN": {"vacuum_step_hafnia_less_silica_eV": 0.912, "slab_gap_eV": 3.166, "highest_filled_state_shares": {"O": 0.95, "Si": 0.0, "Hf": 0.04, "Sc": 0.01, "Ba": 0.01}, "lowest_empty_state_shares": {"O": 0.69, "Si": 0.27, "Hf": 0.0, "Sc": 0.0, "Ba": 0.03}, "threshold_shift_V": -2.592, "largest_force_left_eV_per_angstrom": 0.579, "dopants": {"Ba": {"effective_coordination_number": 5.35, "oxygen_bond_angstrom": 2.715, "share_of_its_oxygens_on_Si": 0.62, "share_of_its_oxygens_on_Hf": 0.46}, "Sc": {"effective_coordination_number": 5.0, "oxygen_bond_angstrom": 2.098, "share_of_its_oxygens_on_Si": 0.58, "share_of_its_oxygens_on_Hf": 0.33}}, "Si_O_Si_bridges": 42, "oxygens_on_one_Si": 13, "O_O_bonds": 0}, "structure_from_the_learned_potentials": {"cell_angstrom": [10.5, 10.5, 30.0], "elements": "O O Si O O Si O Si Si O O O Si O O O O O O O O O O Si O O O O O Si Si O Si Si O O O O Si O O O O Si Si O Si Si Si O O Si Si O Si O O O Si O O O Si O Si O O Si O O O Si O O Hf O O O Hf O Hf O O O O O O Hf O O Hf O O O O O Hf O Hf O Hf O Hf O Hf Hf O Hf Hf Hf O Hf O O Hf O O Hf O Hf O Hf O O O O O O O O Hf Hf O Hf O O O O Hf O Hf O O O O Sc O O Ba Sc Ba Ba O Ba O Ba O O O O Ba", "tags": "10111001000001111011110001100110010111100010001010000010110100100001101012122121121112211211112112221122221222212121212211221221111211122221121211111111111111111", "positions_angstrom": [[7.003, 8.533, 11.694], [4.267, 9.809, 9.029], [2.163, 9.974, 11.911], [10.258, 1.613, 11.98], [8.552, 3.564, 11.664], [1.011, 0.326, 6.982], [6.202, 9.382, 7.109], [9.762, 0.062, 12.144], [4.406, 6.244, 7.451], [1.91, 1.123, 5.88], [3.037, 5.492, 7.841], [6.726, 3.792, 5.421], [10.164, 8.204, 6.869], [1.029, 6.326, 10.304], [0.633, 9.706, 12.336], [5.331, 0.415, 13.596], [8.717, 10.422, 13.332], [7.624, 4.59, 7.839], [2.57, 8.846, 10.746], [5.662, 7.717, 16.045], [2.903, 10.075, 13.348], [2.473, 0.677, 10.79], [8.337, 10.475, 8.099], [10.288, 6.881, 9.411], [7.386, 8.302, 9.148], [1.906, 3.944, 9.582], [9.029, 9.903, 10.803], [5.408, 3.419, 7.703], [9.9, 5.67, 8.405], [4.338, 9.786, 14.127], [5.628, 9.379, 16.826], [10.489, 1.35, 7.687], [3.357, 1.663, 6.407], [1.686, 4.913, 10.861], [8.288, 2.269, 6.768], [0.586, 4.174, 11.864], [2.948, 5.258, 11.765], [3.14, 6.983, 15.246], [8.162, 8.516, 10.584], [9.252, 4.658, 5.917], [2.946, 2.609, 7.688], [0.332, 9.541, 6.256], [4.26, 9.781, 15.752], [2.288, 4.052, 8.017], [7.985, 3.82, 6.449], [8.599, 2.178, 9.403], [7.653, 2.68, 10.641], [4.647, 9.438, 7.488], [2.764, 10.061, 9.583], [0.233, 6.815, 6.234], [1.908, 10.267, 8.206], [6.268, 4.406, 8.692], [8.918, 1.454, 8.006], [4.84, 5.424, 6.085], [9.72, 2.809, 15.572], [10.433, 8.205, 8.483], [9.783, 3.421, 13.998], [6.521, 3.832, 10.161], [7.622, 9.087, 7.763], [9.19, 7.242, 10.582], [4.16, 0.255, 6.635], [5.475, 5.844, 8.659], [9.936, 3.152, 12.412], [4.175, 7.852, 7.241], [10.364, 5.351, 6.872], [8.543, 8.26, 6.71], [1.026, 4.237, 7.015], [4.683, 7.113, 14.87], [4.764, 8.271, 13.63], [4.233, 2.712, 5.491], [6.91, 1.473, 11.342], [5.255, 3.833, 6.106], [5.92, 2.785, 15.922], [6.648, 0.752, 24.519], [1.761, 3.324, 17.15], [6.651, 4.252, 24.528], [1.397, 0.75, 24.519], [5.622, 4.289, 20.965], [2.692, 9.493, 24.15], [7.027, 10.005, 16.25], [7.038, 6.108, 20.327], [9.418, 2.5, 22.76], [0.65, 2.09, 15.877], [10.396, 0.739, 20.979], [3.088, 1.903, 17.271], [9.089, 7.752, 24.571], [6.696, 5.999, 22.567], [9.359, 4.222, 18.75], [1.823, 4.574, 15.576], [6.693, 9.502, 22.562], [1.102, 6.079, 20.386], [7.802, 0.353, 20.116], [0.11, 7.75, 20.87], [5.485, 7.637, 20.938], [6.697, 2.509, 22.565], [8.54, 1.744, 15.724], [6.967, 1.535, 16.935], [1.445, 5.996, 22.567], [2.695, 2.496, 24.153], [6.649, 7.753, 24.52], [4.188, 7.668, 19.202], [2.073, 0.665, 19.427], [7.944, 9.499, 24.145], [4.165, 9.495, 22.76], [0.031, 0.75, 23.045], [7.945, 2.498, 24.149], [9.98, 9.501, 18.458], [7.945, 5.999, 24.152], [2.693, 5.994, 24.154], [0.03, 7.749, 23.046], [3.838, 7.746, 24.577], [3.983, 1.129, 19.124], [3.843, 4.244, 24.579], [5.352, 0.363, 17.755], [5.279, 7.746, 23.049], [8.093, 4.228, 20.458], [4.167, 5.997, 22.766], [6.877, 2.538, 20.319], [1.396, 7.746, 24.522], [0.034, 4.25, 23.05], [3.076, 6.114, 20.152], [9.473, 9.522, 20.276], [9.089, 0.747, 24.57], [9.416, 9.5, 22.754], [0.463, 7.402, 15.969], [3.837, 0.741, 24.572], [1.447, 2.506, 22.566], [7.887, 8.127, 20.278], [0.295, 4.264, 20.841], [0.421, 2.817, 18.644], [4.176, 4.41, 19.474], [5.284, 4.249, 23.053], [7.935, 2.634, 18.447], [1.187, 2.167, 20.382], [0.561, 5.582, 18.505], [4.17, 2.499, 22.766], [1.443, 9.497, 22.563], [9.093, 4.247, 24.573], [5.279, 0.747, 23.047], [5.418, 0.976, 20.845], [6.258, 9.542, 20.336], [1.4, 4.249, 24.527], [8.186, 5.892, 18.578], [9.417, 5.999, 22.763], [5.919, 8.556, 18.291], [6.924, 10.432, 12.547], [5.515, 5.962, 18.937], [4.193, 9.591, 19.777], [1.01, 6.278, 13.816], [1.905, 6.404, 16.856], [1.51, 10.085, 16.996], [8.732, 7.996, 16.997], [3.231, 4.714, 17.744], [5.209, 6.454, 11.646], [9.446, 4.072, 16.606], [6.564, 5.086, 16.646], [5.299, 5.741, 14.266], [5.411, 2.79, 18.887], [2.716, 7.876, 17.96], [3.063, 2.896, 20.135], [4.002, 3.119, 14.489]]}, "structure_after_r2SCAN": {"cell_angstrom": [10.5, 10.5, 30.0], "elements": "O O Si O O Si O Si Si O O O Si O O O O O O O O O O Si O O O O O Si Si O Si Si O O O O Si O O O O Si Si O Si Si Si O O Si Si O Si O O O Si O O O Si O Si O O Si O O O Si O O Hf O O O Hf O Hf O O O O O O Hf O O Hf O O O O O Hf O Hf O Hf O Hf O Hf Hf O Hf Hf Hf O Hf O O Hf O O Hf O Hf O Hf O O O O O O O O Hf Hf O Hf O O O O Hf O Hf O O O O Sc O O Ba Sc Ba Ba O Ba O Ba O O O O Ba", "tags": "10111001000001111011110001100110010111100010001010000010110100100001101012122121121112211211112112221122221222212121212211221221111211122221121211111111111111111", "positions_angstrom": [[7.054, 8.722, 11.728], [4.267, 9.809, 9.029], [2.048, 10.287, 11.844], [10.183, 1.725, 11.955], [8.587, 3.712, 11.431], [1.011, 0.326, 6.982], [6.202, 9.382, 7.109], [9.669, 0.17, 12.066], [4.406, 6.244, 7.451], [1.91, 1.123, 5.88], [3.037, 5.492, 7.841], [6.726, 3.792, 5.421], [10.164, 8.204, 6.869], [1.094, 6.379, 10.235], [0.57, 9.824, 12.209], [5.099, 1.277, 13.344], [8.757, 10.381, 13.321], [7.624, 4.59, 7.839], [2.622, 9.048, 10.83], [5.49, 8.365, 15.629], [2.69, 10.706, 13.246], [2.367, 0.869, 10.61], [8.337, 10.475, 8.099], [10.288, 6.881, 9.411], [7.386, 8.302, 9.148], [1.926, 3.941, 9.562], [9.082, 9.973, 10.683], [5.408, 3.419, 7.703], [9.9, 5.67, 8.405], [4.176, 10.623, 13.888], [5.612, 10.079, 16.275], [10.489, 1.35, 7.687], [3.357, 1.663, 6.407], [1.77, 4.96, 10.809], [8.288, 2.269, 6.768], [0.661, 4.236, 11.759], [3.06, 5.336, 11.638], [3.04, 7.758, 14.474], [8.174, 8.614, 10.601], [9.252, 4.658, 5.917], [2.946, 2.609, 7.688], [0.332, 9.541, 6.256], [4.101, 10.444, 15.49], [2.288, 4.052, 8.017], [7.985, 3.82, 6.449], [8.599, 2.178, 9.403], [7.648, 2.667, 10.648], [4.647, 9.438, 7.488], [2.771, 10.16, 9.57], [0.233, 6.815, 6.234], [1.908, 10.267, 8.206], [6.268, 4.406, 8.692], [8.918, 1.454, 8.006], [4.84, 5.424, 6.085], [9.801, 3.316, 15.301], [10.433, 8.205, 8.483], [9.627, 3.793, 13.733], [6.47, 3.728, 10.111], [7.622, 9.087, 7.763], [9.211, 7.303, 10.584], [4.16, 0.255, 6.635], [5.475, 5.844, 8.659], [9.921, 3.315, 12.245], [4.175, 7.852, 7.241], [10.364, 5.351, 6.872], [8.543, 8.26, 6.71], [1.026, 4.237, 7.015], [4.614, 7.878, 14.346], [4.868, 9.23, 13.278], [4.233, 2.712, 5.491], [7.084, 1.451, 11.458], [5.255, 3.833, 6.106], [6.254, 3.528, 15.266], [6.617, 1.466, 23.87], [1.866, 4.134, 16.758], [6.62, 4.966, 23.88], [1.366, 1.464, 23.871], [5.566, 4.957, 20.328], [2.662, 10.207, 23.502], [6.802, 10.645, 15.276], [7.107, 6.877, 19.739], [9.388, 3.214, 22.111], [0.842, 2.84, 15.462], [10.378, 1.45, 20.332], [3.205, 2.614, 16.672], [9.059, 8.466, 23.923], [6.666, 6.713, 21.919], [9.376, 4.887, 18.271], [1.748, 5.309, 15.121], [6.662, 10.216, 21.913], [1.184, 6.786, 19.755], [7.804, 1.052, 19.508], [0.139, 8.431, 20.189], [5.468, 8.366, 20.279], [6.666, 3.222, 21.917], [8.867, 2.018, 15.57], [7.059, 2.258, 16.417], [1.414, 6.71, 21.919], [2.664, 3.21, 23.504], [6.618, 8.467, 23.872], [4.26, 8.371, 18.5], [2.161, 1.387, 18.917], [7.914, 10.213, 23.497], [4.134, 10.209, 22.111], [0.0, 1.464, 22.397], [7.915, 3.212, 23.501], [9.93, 10.212, 17.843], [7.914, 6.713, 23.504], [2.663, 6.708, 23.506], [-0.001, 8.463, 22.398], [3.808, 8.46, 23.929], [4.027, 1.869, 18.422], [3.812, 4.958, 23.931], [5.543, 1.09, 17.155], [5.248, 8.46, 22.401], [8.063, 4.962, 19.913], [4.137, 6.71, 22.118], [6.843, 3.268, 19.747], [1.366, 8.46, 23.874], [0.003, 4.963, 22.401], [3.159, 6.844, 19.486], [9.474, 10.225, 19.675], [9.059, 1.46, 23.922], [9.386, 10.214, 22.105], [0.366, 8.025, 15.396], [3.807, 1.455, 23.924], [1.417, 3.22, 21.918], [7.904, 8.834, 19.73], [0.259, 5.009, 20.184], [0.366, 3.423, 18.054], [4.267, 5.174, 18.766], [5.253, 4.962, 22.405], [7.93, 3.357, 17.941], [1.199, 2.863, 19.772], [0.83, 6.1, 17.866], [4.139, 3.213, 22.117], [1.412, 10.211, 21.915], [9.062, 4.961, 23.925], [5.248, 1.46, 22.399], [5.387, 1.695, 20.202], [6.261, 10.272, 19.719], [1.37, 4.963, 23.879], [8.355, 6.632, 18.03], [9.387, 6.713, 22.115], [6.109, 9.311, 17.69], [6.827, 10.595, 12.972], [5.645, 6.702, 18.301], [4.245, 10.303, 18.999], [0.689, 6.786, 13.337], [1.901, 7.135, 16.215], [1.44, 10.863, 16.458], [8.708, 8.771, 16.367], [3.55, 5.453, 16.913], [4.861, 7.231, 11.238], [9.368, 4.656, 16.137], [6.694, 5.832, 16.038], [5.282, 6.567, 13.688], [5.425, 3.498, 18.25], [2.698, 8.567, 17.362], [2.883, 3.824, 19.168], [4.003, 3.915, 14.066]]}, "run_times": ["melt and quench of 2 cells with the learned potential PET-MAD, 64 runs (161 atoms): 2,143 to 4,355 s each on 4 vCPUs (AMD EPYC, Intel Xeon).", "r²SCAN relaxation, 127 runs (161 atoms): 105 to 1,159 s each on 16 vCPUs (AMD EPYC, Intel Xeon).", "HSE06 single point, 4 runs (161 atoms): 403 to 1,160 s each on 16 vCPUs (AMD EPYC, Intel Xeon)."]}